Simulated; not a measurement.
{"material": "YIr₂ on c-BN(001)", "family": "contacts to nitride semiconductors", "design": {"semiconductor": "c-BN", "face": "(001)", "contact": "YIr2"}, "name": "YIr₂ on c-BN(001)", "semiconductor": "c-BN", "semiconductor_face": "(001)", "contact": "YIr2", "contact_structure": "relaxed from COD 2310885", "contact_space_group": "Fd-3m", "spin": "none, so any magnetic order is left out", "terminating_element": null, "segregated_element": null, "method": "Periodic cells of alternating semiconductor and contact, each with two interfaces and its own orientation of the contact, which takes the strain. The learned potential PET-MAD chose each cell's endings and arrangement. Our DFT code then relaxed all but the semiconductor's middle in r²SCAN (PAW, 480 eV). A barrier joins r²SCAN's Fermi level to the bulk's HSE06 band edges through the electrostatic potential in that middle, with spin–orbit coupling in the valence edge. It and the interface energy are means of the cell's two interfaces. The interface energy is against the bulk semiconductor and the strained contact, whose strain energy is the learned potential's, at the chemical potentials given, which are in the middle of any range that is left free, and against the pure element for any added atoms. That with no reservoir has each cell at the potentials that favour it least, of those that the two crystals allow. A relaxation has settled once its forces are under 0.12 eV/Å and the next step promises under 0.03 eV, or once they are under 0.35 eV/Å and two steps have gained under 0.03 eV.", "check_against_measurements": {"summary": "This method failed its comparison with measurements on such contacts. Against published electron barriers of 13 contacts on GaN and AlN, it was 1.16 eV off (root mean square), though studies of n-type and p-type layers differ by more than that among themselves. Within one study, the difference between two contacts was 1.00 eV off, which is worse than the 0.42 eV of predicting none. AlGaN₂, BN, most compounds and interface energies are unchecked. That comparison came before the search was made to favour stoichiometric faces, and a rerun of most of its cases was still worse than predicting none. The calculated gaps of GaN and AlN are 3.15 and 5.61 eV, against a measured 3.43 (Liu et al., MRS Proceedings) and 6.02 (Physical Review B 82, 075208, 2010). So these values are this method's, and aren't known to be a real contact's.", "properties": {}}, "notes": ["every interface is clean and at 0 K; the search lets the outer 3 to 4 Å of each crystal mix, which for a reactive metal can take up most or all of the contact, as that may be only 11 Å thick", "the search is short and can miss the lowest arrangement, and the barriers have no image lowering or band bending", "the k-mesh is shifted to leave out the zone's centre, so states at a band's very edge aren't sampled; a negative barrier means that the Fermi level lies in the band, and its size is rough", "VASP supplied the band edges' small steps from the k-mesh to the true extrema, and the spin–orbit shift", "in choosing the cells, any more or less N than a stoichiometric face has was priced at whichever end of the semiconductor's range of chemical potentials favours it least"], "electron_barrier_eV": 4.14, "hole_barrier_eV": 1.65, "hse06_band_gap_eV": 5.78, "interface_energy_J_per_m2": 3.43, "interface_energy_with_no_reservoir_J_per_m2": 4.21, "values_are": "means over the cells", "cells_without_a_result": 0, "barrier_standard_error_eV": 0.37, "barrier_standard_error_is": "from these cells' scatter", "chemical_potentials_against_the_elements_eV": {"B": -1.32, "N": -1.32, "Y": -1.33, "Ir": -0.66}, "cells": [{"contact_face": "(100)", "contact_strains_percent": [-4.2, -4.2], "area_angstrom2": 26.1, "formula": "B40Ir13N40Y8", "electron_barrier_eV": 4.51, "hole_barrier_eV": 1.27, "interface_energy_J_per_m2": 3.26, "k_mesh": [6, 6, 1], "largest_force_eV_per_angstrom": 0.272, "relaxation_settled": true, "thickest_mixed_layer_angstrom": 0.0, "contact_atoms": 21, "contact_atoms_over_3.6_angstrom_from_the_semiconductors": 15, "structure_from_the_learned_potential": {"lattice_angstrom": [[5.11, 0.0, 0.0], [0.0, 5.11, 0.0], [1.286, -1.591, 33.374]], "species": ["Ir", "Ir", "Y", "Ir", "Y", "B", "B", "N", "N", "N", "N", "B", "B", "B", "B", "N", "N", "N", "N", "B", "B", "B", "B", "N", "N", "N", "N", "B", "B", "B", "B", "N", "N", "N", "N", "B", "B", "B", "B", "N", "N", "N", "N", "B", "B", "B", "B", "N", "N", "N", "N", "B", "B", "B", "B", "N", "N", "N", "N", "B", "B", "B", "B", "N", "N", "N", "N", "B", "B", "B", "B", "N", "N", "N", "N", "B", "B", "B", "B", "N", "N", "N", "N", "B", "B", "Y", "Ir", "Ir", "Y", "Ir", "Ir", "Y", "Ir", "Ir", "Y", "Ir", "Ir", "Y", "Ir", "Ir", "Y"], "cartesian_positions_angstrom": [[1.315, 1.546, -12.532], [3.791, 1.548, -12.523], [5.108, 4.054, -11.73], [2.557, 3.224, -10.665], [5.112, 1.365, -9.53], [3.629, 3.812, -8.902], [1.473, 3.809, -8.906], [1.263, 5.045, -8.137], [3.853, 5.049, -8.134], [1.261, 2.617, -8.07], [3.854, 2.617, -8.076], [2.558, 0.021, -7.268], [2.564, 2.532, -7.23], [0.005, 5.069, -7.227], [5.109, 2.586, -7.187], [2.557, 1.266, -6.33], [5.116, 1.268, -6.319], [2.562, 3.836, -6.301], [5.112, 3.836, -6.266], [3.836, 1.266, -5.425], [1.283, 1.27, -5.421], [3.827, 3.836, -5.399], [1.293, 3.834, -5.4], [3.83, 2.547, -4.512], [3.831, 0.001, -4.502], [1.285, 2.548, -4.51], [1.284, 0.002, -4.509], [2.558, 2.555, -3.61], [2.557, 0.001, -3.607], [5.113, 2.555, -3.615], [5.116, -0.0, -3.607], [2.555, 3.832, -2.71], [2.555, 1.278, -2.71], [5.11, 3.832, -2.71], [5.11, 1.278, -2.71], [3.832, 1.278, -1.807], [3.832, 3.832, -1.807], [1.278, 1.278, -1.807], [1.278, 3.832, -1.807], [3.832, 2.555, -0.903], [3.832, 5.11, -0.903], [1.278, 2.555, -0.903], [1.278, 5.11, -0.903], [0.0, 0.0, 0.0], [0.0, 2.555, 0.0], [2.555, 0.0, 0.0], [2.555, 2.555, 0.0], [0.0, 1.278, 0.903], [0.0, 3.832, 0.903], [2.555, 1.278, 0.903], [2.555, 3.832, 0.903], [1.278, 3.832, 1.807], [1.278, 1.278, 1.807], [3.832, 3.832, 1.807], [3.832, 1.278, 1.807], [1.278, 5.11, 2.71], [1.278, 2.555, 2.71], [3.832, 5.11, 2.71], [3.832, 2.555, 2.71], [2.557, 2.556, 3.61], [2.556, 0.0, 3.613], [-0.001, 2.555, 3.61], [0.0, 0.003, 3.612], [5.11, 1.283, 4.511], [2.558, 3.83, 4.511], [2.557, 1.281, 4.511], [5.113, 3.829, 4.506], [1.28, 1.288, 5.406], [1.28, 3.823, 5.404], [3.834, 1.28, 5.42], [3.838, 3.83, 5.417], [1.283, -0.001, 6.273], [1.281, 2.556, 6.307], [3.838, -0.001, 6.32], [3.837, 2.556, 6.337], [2.538, 0.004, 7.2], [0.029, -0.005, 7.201], [5.096, 2.55, 7.253], [2.579, 2.556, 7.254], [0.06, 3.845, 8.11], [2.503, 3.853, 8.108], [2.508, 1.263, 8.114], [0.062, 1.257, 8.11], [1.281, 3.791, 8.894], [1.282, 1.299, 8.897], [3.838, 5.085, 9.587], [1.283, 3.668, 10.956], [1.281, 1.237, 10.973], [3.838, 2.472, 11.991], [2.572, 5.006, 12.854], [5.109, 5.005, 12.861], [1.284, 2.45, 13.995], [3.837, 3.734, 14.894], [3.837, 1.171, 14.887], [1.284, 5.002, 15.876], [5.115, 2.445, 16.879], [2.561, 2.445, 16.884], [3.839, 5.02, 17.822], [1.28, 1.16, 18.868], [1.283, 3.736, 18.864], [3.839, 2.498, 19.784]]}, "structure_relaxed_in_r2scan": {"lattice_angstrom": [[5.11, 0.0, 0.0], [0.0, 5.11, 0.0], [1.285, -1.64, 33.345]], "species": ["Ir", "Ir", "Y", "Ir", "Y", "B", "B", "N", "N", "N", "N", "B", "B", "B", "B", "N", "N", "N", "N", "B", "B", "B", "B", "N", "N", "N", "N", "B", "B", "B", "B", "N", "N", "N", "N", "B", "B", "B", "B", "N", "N", "N", "N", "B", "B", "B", "B", "N", "N", "N", "N", "B", "B", "B", "B", "N", "N", "N", "N", "B", "B", "B", "B", "N", "N", "N", "N", "B", "B", "B", "B", "N", "N", "N", "N", "B", "B", "B", "B", "N", "N", "N", "N", "B", "B", "Y", "Ir", "Ir", "Y", "Ir", "Ir", "Y", "Ir", "Ir", "Y", "Ir", "Ir", "Y", "Ir", "Ir", "Y"], "cartesian_positions_angstrom": [[1.316, 1.586, -12.5], [3.789, 1.586, -12.496], [5.106, 4.076, -11.702], [2.552, 3.205, -10.656], [5.112, 1.356, -9.504], [3.626, 3.814, -8.891], [1.489, 3.817, -8.884], [1.259, 5.056, -8.15], [3.855, 5.049, -8.157], [1.255, 2.611, -8.095], [3.854, 2.611, -8.098], [2.561, 0.025, -7.27], [2.554, 2.532, -7.232], [-0.001, 5.065, -7.219], [5.108, 2.6, -7.177], [2.559, 1.271, -6.347], [5.105, 1.273, -6.329], [2.558, 3.837, -6.319], [5.109, 3.844, -6.271], [3.834, 1.275, -5.422], [1.276, 1.272, -5.43], [3.823, 3.837, -5.406], [1.288, 3.841, -5.415], [3.824, 2.55, -4.512], [3.829, 0.007, -4.506], [1.278, 2.555, -4.521], [1.287, 0.004, -4.512], [2.55, 2.551, -3.609], [2.557, 0.004, -3.602], [5.107, 2.552, -3.612], [5.115, 0.003, -3.61], [2.555, 3.832, -2.71], [2.555, 1.278, -2.71], [5.11, 3.832, -2.71], [5.11, 1.278, -2.71], [3.832, 1.278, -1.807], [3.832, 3.832, -1.807], [1.278, 1.278, -1.807], [1.278, 3.832, -1.807], [3.832, 2.555, -0.903], [3.832, 5.11, -0.903], [1.278, 2.555, -0.903], [1.278, 5.11, -0.903], [0.0, 0.0, 0.0], [0.0, 2.555, 0.0], [2.555, 0.0, 0.0], [2.555, 2.555, 0.0], [0.0, 1.278, 0.903], [0.0, 3.832, 0.903], [2.555, 1.278, 0.903], [2.555, 3.832, 0.903], [1.278, 3.832, 1.807], [1.278, 1.278, 1.807], [3.832, 3.832, 1.807], [3.832, 1.278, 1.807], [1.278, 5.11, 2.71], [1.278, 2.555, 2.71], [3.832, 5.11, 2.71], [3.832, 2.555, 2.71], [2.56, 2.555, 3.605], [2.555, -0.003, 3.614], [-0.004, 2.553, 3.606], [0.0, 0.0, 3.615], [5.105, 1.284, 4.515], [2.561, 3.822, 4.519], [2.558, 1.284, 4.513], [5.108, 3.823, 4.515], [1.277, 1.286, 5.411], [1.278, 3.822, 5.415], [3.831, 1.286, 5.425], [3.836, 3.822, 5.429], [1.277, 0.0, 6.275], [1.278, 2.552, 6.324], [3.834, 0.001, 6.324], [3.834, 2.552, 6.347], [2.521, -0.006, 7.194], [0.036, 0.0, 7.195], [5.091, 2.556, 7.256], [2.577, 2.546, 7.255], [0.055, 3.847, 8.123], [2.51, 3.841, 8.121], [2.506, 1.255, 8.123], [0.047, 1.262, 8.121], [1.282, 3.802, 8.89], [1.277, 1.299, 8.89], [3.834, 5.092, 9.537], [1.281, 3.703, 10.982], [1.28, 1.245, 10.99], [3.837, 2.488, 11.976], [2.562, 5.029, 12.895], [5.113, 5.028, 12.899], [1.282, 2.466, 13.997], [3.836, 3.741, 14.882], [3.836, 1.187, 14.891], [1.282, 5.014, 15.884], [5.112, 2.457, 16.894], [2.561, 2.456, 16.895], [3.836, 5.034, 17.823], [1.281, 1.18, 18.86], [1.281, 3.763, 18.857], [3.837, 2.511, 19.81]]}}, {"contact_face": "(110)", "contact_strains_percent": [1.7, -4.2], "area_angstrom2": 39.2, "formula": "B55Ir21N54Y13", "electron_barrier_eV": 3.76, "hole_barrier_eV": 2.02, "interface_energy_J_per_m2": 3.6, "rough_electron_barriers_at_the_semiconductors_upper_and_lower_faces_from_the_field_in_its_middle_eV": [3.93, 3.59], "k_mesh": [6, 4, 1], "largest_force_eV_per_angstrom": 0.338, "relaxation_settled": true, "thickest_mixed_layer_angstrom": 0.0, "contact_atoms": 34, "contact_atoms_over_3.6_angstrom_from_the_semiconductors": 22, "structure_from_the_learned_potential": {"lattice_angstrom": [[5.11, 0.0, 0.0], [0.0, 7.665, 0.0], [1.611, 2.144, 32.086]], "species": ["Y", "Y", "Ir", "Ir", "Ir", "Ir", "Ir", "Ir", "Y", "Y", "B", "B", "B", "B", "N", "N", "N", "N", "N", "N", "B", "B", "B", "B", "B", "B", "N", "N", "N", "N", "N", "N", "B", "B", "B", "B", "B", "B", "N", "N", "N", "N", "N", "N", "B", "B", "B", "B", "B", "B", "N", "N", "N", "N", "N", "N", "B", "B", "B", "B", "B", "B", "N", "N", "N", "N", "N", "N", "B", "B", "B", "B", "B", "B", "N", "N", "N", "N", "N", "N", "B", "B", "B", "B", "B", "B", "N", "N", "N", "N", "N", "N", "B", "B", "B", "B", "B", "B", "N", "N", "N", "N", "N", "N", "B", "B", "B", "B", "B", "B", "N", "N", "N", "N", "N", "N", "B", "B", "B", "Y", "Y", "Y", "Ir", "Ir", "Ir", "Ir", "Ir", "Y", "Y", "Ir", "Ir", "Ir", "Ir", "Y", "Y", "Ir", "Ir", "Ir", "Ir", "Y", "Y", "Ir", "Ir"], "cartesian_positions_angstrom": [[2.552, 6.571, -11.214], [0.0, 1.09, -11.216], [1.277, 3.828, -11.058], [3.832, 3.826, -11.064], [5.108, 5.425, -9.325], [2.552, 2.238, -9.322], [3.831, 0.0, -8.819], [1.275, 7.664, -8.82], [2.552, 5.014, -8.24], [-0.002, 2.648, -8.242], [2.556, 2.477, -7.185], [-0.0, 5.19, -7.188], [2.554, 7.661, -7.117], [-0.002, 0.004, -7.115], [-0.001, 3.96, -6.349], [2.555, 3.706, -6.348], [2.554, 1.264, -6.312], [5.108, 6.402, -6.311], [2.554, 6.446, -6.28], [-0.001, 1.22, -6.281], [1.278, 3.833, -5.458], [3.834, 3.831, -5.456], [1.25, 1.278, -5.396], [3.862, 1.274, -5.393], [3.805, 6.388, -5.393], [1.306, 6.39, -5.393], [3.846, 2.557, -4.517], [1.291, 5.106, -4.52], [1.262, 2.56, -4.52], [3.817, 5.104, -4.519], [3.832, 7.664, -4.489], [1.277, 0.002, -4.491], [2.555, -0.0, -3.6], [2.554, 2.56, -3.619], [2.554, 5.108, -3.611], [5.111, 0.0, -3.6], [5.111, 2.557, -3.61], [5.11, 5.106, -3.619], [2.555, 1.278, -2.71], [2.555, 3.832, -2.71], [2.555, 6.387, -2.71], [5.11, 1.278, -2.71], [5.11, 3.832, -2.71], [5.11, 6.387, -2.71], [3.832, 6.387, -1.807], [3.832, 1.278, -1.807], [3.832, 3.832, -1.807], [1.278, 6.387, -1.807], [1.278, 1.278, -1.807], [1.278, 3.832, -1.807], [3.832, 7.665, -0.903], [3.832, 2.555, -0.903], [3.832, 5.11, -0.903], [1.278, 7.665, -0.903], [1.278, 2.555, -0.903], [1.278, 5.11, -0.903], [0.0, 5.11, 0.0], [0.0, 0.0, 0.0], [0.0, 2.555, 0.0], [2.555, 5.11, 0.0], [2.555, 0.0, 0.0], [2.555, 2.555, 0.0], [0.0, 6.387, 0.903], [0.0, 1.278, 0.903], [0.0, 3.832, 0.903], [2.555, 6.387, 0.903], [2.555, 1.278, 0.903], [2.555, 3.832, 0.903], [1.278, 3.832, 1.807], [1.278, 6.387, 1.807], [1.278, 1.278, 1.807], [3.832, 3.832, 1.807], [3.832, 6.387, 1.807], [3.832, 1.278, 1.807], [1.278, 5.11, 2.71], [1.278, 7.665, 2.71], [1.278, 2.555, 2.71], [3.832, 5.11, 2.71], [3.832, 7.665, 2.71], [3.832, 2.555, 2.71], [2.555, 2.554, 3.604], [2.556, 5.104, 3.611], [2.556, 0.004, 3.612], [0.001, 2.554, 3.606], [0.001, 5.105, 3.611], [0.001, 0.003, 3.612], [2.554, 6.384, 4.505], [2.555, 1.291, 4.51], [-0.002, 6.383, 4.508], [0.004, 1.29, 4.508], [0.003, 3.82, 4.509], [2.556, 3.819, 4.508], [3.829, 6.387, 5.398], [1.281, 1.297, 5.415], [1.278, 6.385, 5.404], [1.282, 3.823, 5.416], [3.836, 1.297, 5.407], [3.836, 3.809, 5.412], [3.824, 0.039, 6.276], [1.272, 0.011, 6.286], [3.819, 5.08, 6.28], [1.27, 5.09, 6.313], [1.299, 2.575, 6.351], [3.857, 2.542, 6.359], [5.094, 0.018, 7.17], [2.549, 7.667, 7.174], [5.087, 5.088, 7.191], [2.552, 5.078, 7.208], [0.047, 2.561, 7.291], [2.587, 2.549, 7.297], [4.962, 6.42, 7.983], [2.542, 6.391, 7.99], [0.113, 1.246, 8.156], [5.108, 3.875, 8.199], [2.55, 1.244, 8.183], [2.654, 3.852, 8.223], [3.737, 6.367, 8.771], [1.335, 0.912, 8.924], [3.909, 3.884, 9.05], [1.066, 5.791, 9.642], [4.032, 1.03, 10.118], [1.555, 3.0, 10.203], [3.515, 5.943, 10.727], [4.153, 3.671, 11.273], [1.535, 0.356, 11.278], [0.362, 2.16, 12.952], [2.871, 2.144, 12.969], [1.614, 4.994, 13.055], [4.201, 7.116, 13.079], [1.63, 0.193, 14.212], [4.153, 4.059, 14.229], [0.338, 5.968, 15.628], [2.897, 5.981, 15.63], [1.611, 3.098, 15.652], [4.171, 1.206, 15.672], [4.166, 4.039, 16.948], [1.611, 0.236, 16.958], [2.887, 2.142, 18.329], [0.333, 2.14, 18.334], [4.165, 6.923, 18.271], [1.611, 5.027, 18.266], [1.609, 0.191, 19.674], [4.166, 4.099, 19.66]]}, "structure_relaxed_in_r2scan": {"lattice_angstrom": [[5.11, 0.0, 0.0], [0.0, 7.665, 0.0], [1.596, 2.148, 32.042]], "species": ["Y", "Y", "Ir", "Ir", "Ir", "Ir", "Ir", "Ir", "Y", "Y", "B", "B", "B", "B", "N", "N", "N", "N", "N", "N", "B", "B", "B", "B", "B", "B", "N", "N", "N", "N", "N", "N", "B", "B", "B", "B", "B", "B", "N", "N", "N", "N", "N", "N", "B", "B", "B", "B", "B", "B", "N", "N", "N", "N", "N", "N", "B", "B", "B", "B", "B", "B", "N", "N", "N", "N", "N", "N", "B", "B", "B", "B", "B", "B", "N", "N", "N", "N", "N", "N", "B", "B", "B", "B", "B", "B", "N", "N", "N", "N", "N", "N", "B", "B", "B", "B", "B", "B", "N", "N", "N", "N", "N", "N", "B", "B", "B", "B", "B", "B", "N", "N", "N", "N", "N", "N", "B", "B", "B", "Y", "Y", "Y", "Ir", "Ir", "Ir", "Ir", "Ir", "Y", "Y", "Ir", "Ir", "Ir", "Ir", "Y", "Y", "Ir", "Ir", "Ir", "Ir", "Y", "Y", "Ir", "Ir"], "cartesian_positions_angstrom": [[2.555, 6.575, -11.245], [-0.002, 1.086, -11.246], [1.28, 3.83, -11.094], [3.835, 3.822, -11.098], [5.109, 5.396, -9.334], [2.552, 2.269, -9.33], [3.832, 0.0, -8.826], [1.277, 7.664, -8.826], [2.554, 5.027, -8.244], [-0.002, 2.637, -8.243], [2.553, 2.472, -7.183], [-0.001, 5.195, -7.185], [2.555, 7.651, -7.113], [-0.001, 0.017, -7.113], [-0.002, 3.967, -6.366], [2.552, 3.701, -6.365], [2.553, 1.263, -6.31], [5.109, 6.404, -6.312], [2.554, 6.44, -6.285], [-0.0, 1.227, -6.285], [1.275, 3.835, -5.459], [3.831, 3.828, -5.458], [1.25, 1.275, -5.393], [3.858, 1.273, -5.395], [3.805, 6.388, -5.396], [1.303, 6.39, -5.392], [3.846, 2.556, -4.522], [1.293, 5.105, -4.522], [1.262, 2.562, -4.525], [3.817, 5.104, -4.527], [3.832, 7.663, -4.491], [1.278, 0.001, -4.488], [2.556, 0.003, -3.598], [2.553, 2.56, -3.62], [2.556, 5.104, -3.611], [5.109, -0.004, -3.599], [5.11, 2.561, -3.611], [5.108, 5.105, -3.622], [2.555, 1.278, -2.71], [2.555, 3.832, -2.71], [2.555, 6.387, -2.71], [5.11, 1.278, -2.71], [5.11, 3.832, -2.71], [5.11, 6.387, -2.71], [3.832, 6.387, -1.807], [3.832, 1.278, -1.807], [3.832, 3.832, -1.807], [1.278, 6.387, -1.807], [1.278, 1.278, -1.807], [1.278, 3.832, -1.807], [3.832, 7.665, -0.903], [3.832, 2.555, -0.903], [3.832, 5.11, -0.903], [1.278, 7.665, -0.903], [1.278, 2.555, -0.903], [1.278, 5.11, -0.903], [0.0, 5.11, 0.0], [0.0, 0.0, 0.0], [0.0, 2.555, 0.0], [2.555, 5.11, 0.0], [2.555, 0.0, 0.0], [2.555, 2.555, 0.0], [0.0, 6.387, 0.903], [0.0, 1.278, 0.903], [0.0, 3.832, 0.903], [2.555, 6.387, 0.903], [2.555, 1.278, 0.903], [2.555, 3.832, 0.903], [1.278, 3.832, 1.807], [1.278, 6.387, 1.807], [1.278, 1.278, 1.807], [3.832, 3.832, 1.807], [3.832, 6.387, 1.807], [3.832, 1.278, 1.807], [1.278, 5.11, 2.71], [1.278, 7.665, 2.71], [1.278, 2.555, 2.71], [3.832, 5.11, 2.71], [3.832, 7.665, 2.71], [3.832, 2.555, 2.71], [2.554, 2.554, 3.609], [2.556, 5.106, 3.613], [2.554, -0.003, 3.616], [0.002, 2.556, 3.609], [0.001, 5.102, 3.613], [0.002, 0.006, 3.618], [2.557, 6.382, 4.514], [2.555, 1.286, 4.51], [0.001, 6.383, 4.509], [0.001, 1.293, 4.514], [0.0, 3.819, 4.514], [2.554, 3.82, 4.506], [3.833, 6.386, 5.406], [1.28, 1.287, 5.424], [1.277, 6.378, 5.41], [1.283, 3.822, 5.419], [3.834, 1.293, 5.417], [3.83, 3.807, 5.418], [3.831, 0.037, 6.288], [1.276, -0.001, 6.294], [3.825, 5.08, 6.28], [1.271, 5.088, 6.316], [1.298, 2.572, 6.358], [3.847, 2.536, 6.364], [5.097, 0.012, 7.181], [2.556, 7.664, 7.177], [5.089, 5.085, 7.198], [2.554, 5.079, 7.212], [0.039, 2.566, 7.298], [2.582, 2.559, 7.3], [4.97, 6.417, 7.994], [2.548, 6.392, 8.0], [0.109, 1.251, 8.175], [5.106, 3.867, 8.208], [2.543, 1.256, 8.197], [2.647, 3.851, 8.212], [3.741, 6.345, 8.779], [1.335, 0.888, 8.906], [3.896, 3.9, 9.038], [1.073, 5.816, 9.659], [4.004, 1.026, 10.122], [1.506, 3.012, 10.085], [3.523, 5.906, 10.731], [4.114, 3.619, 11.272], [1.526, 0.361, 11.298], [0.31, 2.134, 12.966], [2.827, 2.152, 12.974], [1.562, 4.987, 13.037], [4.15, 7.122, 13.089], [1.59, 0.204, 14.24], [4.133, 4.058, 14.231], [0.31, 5.979, 15.619], [2.866, 5.972, 15.626], [1.585, 3.096, 15.629], [4.143, 1.222, 15.65], [4.149, 4.046, 16.935], [1.59, 0.231, 16.956], [2.872, 2.144, 18.29], [0.321, 2.148, 18.291], [4.15, 6.927, 18.22], [1.595, 5.03, 18.216], [1.597, 0.198, 19.655], [4.147, 4.107, 19.625]]}}], "notes_on_the_results": {"notes": ["the search could add or remove atoms at the chemical potentials given, as if from a reservoir, and the interface energy includes what that gained; had the two crystals been their only source, with pure elements left over, the same cells would give 4.21 J/m², or less if those elements reacted in turn"]}, "run_times": ["structure search with the learned potential PET-MAD, 2 runs (101 to 143 atoms): 499 to 549 s each on 16 vCPUs (Intel Xeon).", "r²SCAN relaxation in our DFT code, 2 runs (101 to 143 atoms): 115 to 249 s each on 16 vCPUs (AMD EPYC).", "r²SCAN single point in our DFT code (101 atoms): 251 s on 16 vCPUs (AMD EPYC).", "r²SCAN single point in our DFT code (143 atoms): 245 s on 16 vCPUs (AMD EPYC)."]}